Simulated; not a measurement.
{"formula": "Sc3InS6", "space_group": "R3", "property": "relaxed structure and formation energy", "method": {"name": "r²SCAN", "program": "dft", "known_error": "On compounds other than oxides and halides in our tests, it missed measured formation enthalpies by 0.06 eV per atom and volumes by 1.6% on average. Its competing phases and elements may have used any of our builds. Put on one zero, their energies agreed within 0.13 meV per atom in nine of ten, but about one magnetic run in fifty ended in another state."}, "notes": ["A learned potential took the relaxation's first steps, and DFT finished it. No distortion of lower symmetry was looked for, except any that an order of spins or orbitals brings, so the crystal may be unstable against one.", "The hull is built from a list of measured and predicted phases of these elements, in the same method. Most of those were relaxed by a learned potential and then loosely by DFT, which in a few left the potential's cell as it was.", "In our tests the cohesive energies of 22 transition metals missed by 0.4 eV per atom on average, and a compound carries its elements' errors in proportion.", "A label such as Sc1 counts that element's sites, in the structure's order.", "The formation energy is relative to hcp Sc (ferromagnetic in r²SCAN, unlike the real metal; the moments lower that metal by about 40 meV per Sc atom), tetragonal In and orthorhombic S₈.", "The gap in r²SCAN is typically 20 to 30% too narrow, by our tests."], "structure": {"cell": {"a": 6.495, "c": 17.626}, "sites": [["Sc", "3a", 0, 0, 0], ["Sc", "3a", 0, 0, 0.1958], ["Sc", "3a", 0, 0, 0.5049], ["In", "3a", 0, 0, 0.7017], ["S", "9b", 0.0015, 0.69, 0.5972], ["S", "9b", 0.0107, 0.3102, 0.0975]], "relaxed_in": "r²SCAN", "before_relaxation": {"source": "a calculated one from the Alexandria database", "space_group": "R3", "cell": {"a": 6.522, "c": 17.684}, "sites": [["Sc", "3a", 0, 0, 0], ["Sc", "3a", 0, 0, 0.1957], ["Sc", "3a", 0, 0, 0.5057], ["In", "3a", 0, 0, 0.7026], ["S", "9b", 0.0023, 0.6897, 0.5968], ["S", "9b", 0.0135, 0.3105, 0.0974]]}}, "values": {"formation_energy_eV_per_atom": -1.795, "energy_above_hull_meV_per_atom": 45, "cohesive_energy_eV_per_atom": 5.02, "band_gap_eV": 1.79, "gap_is_direct": false, "least_direct_gap_eV": 2.17, "density_g_per_cm3": 3.42, "volume_Å3_per_atom": 21.47, "magnetic_order": "none", "dimensions_of_bonding": 3, "is_polar": true, "nearest_neighbours_Å": {"Sc–S": 2.55, "In–S": 2.56}, "neighbours": {"Sc1": "6 S (3 at 2.55 and 3 at 2.62 Å) [ScS₆ octahedron, angles 82 to 99°]", "Sc2": "6 S (3 at 2.55 and 3 at 2.63 Å) [ScS₆ octahedron, angles 81 to 100°]", "Sc3": "6 S (3 at 2.57 and 3 at 2.59 Å) [ScS₆ octahedron, angles 85 to 96°]", "In": "6 S (3 at 2.56 and 3 at 2.73 Å) [InS₆ octahedron, angles 80 to 103°]", "S1": "3 Sc (2 at 2.55 and 1 at 2.59 Å) and 1 In at 2.73 Å", "S2": "1 In at 2.56 Å and 3 Sc (1 at 2.57, 1 at 2.62 and 1 at 2.63 Å)"}, "shortest_distances_of_other_pairs_Å": {"Sc–Sc": 3.45, "Sc–In": 3.47}, "lowest_mixture_of_other_formulas": [{"formula": "Sc2S3", "space_group": "Fddd", "share_of_atoms": 0.75, "formation_energy_eV_per_atom": -2.197, "structure_is_from": "the Materials Project"}, {"formula": "In2S3", "space_group": "I4_1/amd", "share_of_atoms": 0.25, "formation_energy_eV_per_atom": -0.767, "structure_is_from": "the Materials Project"}], "energy_above_that_mixture_meV_per_atom": 45}, "notes_on_the_results": {"notes": ["Through its 6 S, Sc1 shares a face with 1 Sc, edges with 3 In, and corners with 9 Sc (Sc–S–Sc 122 to 136°). Through its 6 S, Sc2 shares a face with 1 Sc, edges with 3 Sc, and corners with 3 Sc (Sc–S–Sc 122°) and 6 In. Through its 6 S, Sc3 shares a face with 1 In, edges with 3 Sc, and corners with 6 Sc (Sc–S–Sc 133 to 136°) and 3 In. Through its 6 S, In shares a face with 1 Sc, edges with 3 Sc, and corners with 9 Sc.", "Another structure of this formula, one from the Materials Project in space group Pnnm, lies 90 meV per atom above the crystal.", "No moments survive from a start with parallel spins.", "The band gap is indirect, from Γ to the zone-boundary point k = (0, 0.5, 1). The least direct gap lies at the zone-boundary point k = (0, 0.5, 1). Here k is in the reciprocal axes of the conventional cell."]}, "run_times": {"relaxation_and_ground_state": ["The learned potential PET-MAD, first guess at the structure, which DFT may not use (10 atoms): 9 s on 4 vCPUs (Intel Xeon).", "r²SCAN single point, 2 runs (10 atoms): 8 s (50 k-points, spin-polarised) and 15 s (6×6×6 k-mesh) on 4 vCPUs.", "r²SCAN relaxation (10 atoms, 50 k-points, 5 steps): 7 s on 16 vCPUs (Intel Xeon).", "r²SCAN single point with band energies, 4 runs (10 atoms, 50 k-points): from 5 s (bands at 15 k-points) to 32 s (bands at 68 k-points) on 4 vCPUs, summing to 49 s.", "Together these used 7.3 vCPU-minutes."]}}